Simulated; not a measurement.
{"formula": "Ti2AlC", "space_group": "P6_3/mmc", "property": "the elastic constants, and the bulk, shear and Young's moduli", "method": {"name": "small strains, starting from the crystal as relaxed in revPBE+D3", "program": "our DFT code", "run_in": "revPBE+D3", "as_run": ["Our DFT code strained the relaxed crystal, in revPBE+D3."], "in_general": "The cell is strained slightly along each independent direction, its atoms are relaxed, and the elastic constants are read from the stresses, in the ground state's own method and magnetic order. The moduli are Hill's means for a dense polycrystal at 0 K. They say how a perfect crystal gives at first, and nothing of when it yields or breaks. Our DFT code, VASP or ABINIT gives the forces and stresses, and our own scripts fit the constants to them. Outside our DFT code they also relax the atoms, and they correct VASP's stress for its cutoff."}, "notes": ["Our DFT code strained the relaxed crystal, in revPBE+D3."], "values": {"bulk_modulus_in_GPa": 155, "shear_modulus_in_GPa": 130, "Young's_modulus_in_GPa": 305}, "structure": {"cell": {"a": 3.01, "c": 13.479}, "sites": [["Ti", "4f", "1/3", "2/3", 0.5852], ["Al", "2c", "1/3", "2/3", 0.25], ["C", "2a", 0, 0, 0]], "relaxed_in": "revPBE+D3", "starting_structure": "a calculated one from the Materials Project"}, "notes_on_the_results": {"notes": ["Elastic constants in GPa (atoms relaxed under strains of about 2%, x along a and y in the plane of a and b): C₁₁ = 333, C₁₂ = 67.5, C₁₃ = 70.4, C₃₃ = 310, C₄₄ = 131.", "A polycrystal, by Hill's mean: bulk modulus 155 GPa, shear modulus 130 GPa, Young's modulus 305 GPa, Poisson's ratio 0.17."]}, "run_times": {"this_calculation": ["Our DFT code, revPBE+D3 relaxation in a fixed cell for the elastic constants, 4 runs (8 atoms, 2,420 k-points): from 8 s (3 steps) to 27 s (4 steps) on 16 vCPUs (AMD EPYC), summing to 71 s."]}}